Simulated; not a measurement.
{"formula": "LaAgZn3", "space_group": "P6_3/mmc", "property": "optical response and colour of a metal", "method": {"name": "r²SCAN", "program": "dft", "known_error": "In our tests on 21 metals, its reflectance near 633 nm missed the measured one by 4 percentage points in the median, but by 19 to 28 in copper, TiN and AuAl₂, and in an earlier test by 38 in VN."}, "notes": ["The spectrum is that of independent particles, without local fields or spin–orbit coupling. The free electrons' damping isn't calculated, but taken as 0.1 eV. The transitions between bands are smeared by 0.1 eV, and their lifetimes, which would smooth peaks and dips, are left out.", "A reflectance is a flat surface's at normal incidence, and the colour is that of its mirror reflection in daylight. They and ε are means over polarisations. The film is free-standing and has that mean ε, and the sunlight is AM1.5G. The sphere is far smaller than the wavelength, and a value for a range is a mean over photon energy.", "r²SCAN puts the filled d bands of Ag too high, so any transitions from them begin too low, in a true metal by some tenths of an eV. r²SCAN misplaces the f levels of La, so the transitions from or to them are unreliable.", "The lowest plasmon is taken as the first energy at which ε₁ rises through zero with an ε₂ under 2, or under 5 if that zero is sharp. The strongest peak of energy loss can lie far higher. Over 8 eV ε₁ often grazes zero, so the plasmon can be many eV wide, and another zero could have counted. Its energy hasn't been tested against measurement."], "values": {"unscreened_plasma_energy_of_free_electrons_eV": 3.98, "least_unscreened_plasma_energy_over_polarisations_eV": 3.67, "polarisation_of_plasmon_and_onset": "along c", "lowest_plasmon_eV": 11.84, "interband_onset_eV": null, "reflectance_percent": {"450 nm": 57, "550 nm": 61, "633 nm": 62, "650 nm": 63}, "permittivity_at_633_nm": {"ε1": -7.7, "ε2": 17}, "interband_ε2": {"0.5 eV": 81, "0.75 eV": 63, "1 eV": 41, "1.25 eV": 37, "1.5 eV": 25, "2 eV": 17, "3 eV": 8.2, "5 eV": 5.9}, "plasmonic_quality_−ε1/ε2_at_633_nm": 0.44, "colour_CIELAB": {"L*": 82, "a*": -2, "b*": 4, "C*": 4}, "sunlight_absorbed_by_an_opaque_piece_percent": 35, "daylight_through_a_10_nm_film_percent": 27, "width_of_hyperbolic_range_eV": 0.0, "absorption_of_a_small_sphere_in_water_um2_per_um3": {"400 to 700 nm": 22, "700 to 1350 nm": 4.3}, "mean_interband_ε2_from_800_to_2500_nm": 47}, "structure": {"cell": {"a": 6.439, "c": 5.639}, "sites": [["La", "2c", "1/3", "2/3", 0.25], ["Ag", "2a", 0, 0, 0], ["Zn", "6h", 0.8019, 0.6038, 0.25]], "relaxed_in": "r²SCAN", "starting_structure": "a calculated one from the Alexandria database"}, "ground_state": {"method": "r²SCAN", "program": "dft", "energy_above_hull_meV_per_atom": 93, "magnetic_order": "none"}, "notes_on_the_results": {"notes": ["The free electrons' plasma energy is 3.98 eV (3.7 across c and 4.5 along c). The plasmon is given for light polarised along c, where the crystal conducts best. That polarisation's ε₁ first rises through zero at 3.40 eV, but with an ε₂ of 7.4 that is too damped to count as a plasmon. The lowest zero that is sharp, or has little loss, is the plasmon at 11.84 eV.", "For light polarised along c, the ε₂ of the transitions between bands is already over 1 at 0.3 eV, the lowest energy that is looked at, so no onset is given. A clear window, in which it stays under 1 just above the plasmon, is looked for only where the plasmon lies under 5 eV.", "The absorption of a small sphere of it in water has no strong, clear peak between 0.5 and 5 eV, but rises to 91 μm² per μm³ by 5 eV. The sphere's plasmon needs ε₁ near −3.5 and a small ε₂.", "From 3.40 eV to 3.84 eV, ε₁ is negative for one polarisation and positive for another. But to count as hyperbolic it has to be larger in size than ε₂ in both, and no such range is 0.05 eV wide. Within that stretch it comes nearest at 3.68 eV, where ε is −2.3 + 8.0i across c and 1.6 + 9.3i along c."]}, "run_times": {"this_property": ["r²SCAN single point with independent-particle optics (10 atoms, 392 k-points, 151 bands, k·p interpolation between the k-points): 2.4 min on 4 vCPUs (Intel Xeon)."]}}